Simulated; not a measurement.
{"formula": "CuMgScSe3", "space_group": "P2_1/m", "property": "band gap", "method": {"name": "HSE06, without phonons or spin–orbit coupling, but for the values that name the coupling", "program": "dft", "known_error": "In our tests on 80 compounds of Cu or Ag, HSE06 missed the measured gap by 0.35 eV on average, and was usually too narrow."}, "notes": ["Coordinates of k are in the reciprocal axes of the conventional cell."], "structure": {"cell": {"a": 7.429, "b": 3.751, "c": 8.994, "beta": 102.03}, "sites": [["Cu", "2e", 0.0839, 0.25, 0.0802], ["Mg", "2e", 0.2103, 0.25, 0.7779], ["Sc", "2e", 0.6796, 0.25, 0.6749], ["Se", "2e", 0.0693, 0.25, 0.3443], ["Se", "2e", 0.5909, 0.25, 0.3542], ["Se", "2e", 0.7295, 0.25, 0.9814]], "relaxed_in": "r²SCAN", "starting_structure": "a calculated one from the Open Quantum Materials Database"}, "values": {"band_gap_eV": 1.37, "gap_type": "indirect, but nearly direct", "valence_top_at": "Γ", "conduction_bottom_at": "zone-boundary point k = (0, 0, 0.5)", "least_direct_gap_eV": 1.39, "least_direct_gap_at": "zone-boundary point k = (0, 0, 0.5)", "band_gap_with_spin_orbit_eV": 1.36}, "ground_state": {"method": "r²SCAN", "program": "dft", "energy_above_hull_meV_per_atom": 79, "band_gap_eV": 0.71, "magnetic_order": "none"}, "notes_on_the_results": {"notes": ["The gap with spin–orbit coupling is HSE06's, less the 0.01 eV that the coupling takes from the gap in r²SCAN on this structure."]}, "run_times": {"this_property": ["HSE06 single point with band energies (12 atoms, 72 k-points, bands at 5 k-points): 30 s on 16 vCPUs (AMD EPYC).", "r²SCAN+SOC single point with band energies (12 atoms, 60 k-points, with a search for the band edges over many further k-points): 20 s on 16 vCPUs (AMD EPYC).", "Together these used 13 vCPU-minutes.", "Of these, the runs added for a study of the band edges with spin–orbit coupling (methods run: r²SCAN+SOC) used 5.3 vCPU-minutes.", "A calculation may also rest on runs that weren't added for it."]}}